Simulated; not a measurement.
{"formula": "La2ScAg", "space_group": "P4mm", "property": "Bader charges", "method": {"name": "r²SCAN, with Bader's analysis of the density", "program": "our DFT code", "known_error": "In our tests on over 100 crystals, our DFT code's and VASP's mean charges of an element differed by 0.01 e in the median, and by about 0.3 e at most, in perchlorates, where our DFT code's match a calculation with all the electrons."}, "notes": ["Sites are numbered by element in the order of the structure's list, and are given only where an element's atoms differ by 0.05 e or more.", "A Bader charge is not an oxidation state: in a salt it's usually smaller, and in an alloy it also counts how the atoms share the space.", "Our own script averages the atoms' charges, and gives any maximum of the density on a bond between two like atoms of a non-metal or metalloid to those atoms.", "Electrons between the atoms, as in an electride, count as an atom's unless the density has a maximum there.", "The remaining notes are on the crystal's structure and ground state.", "r²SCAN can give a metal moments that are too large, or that the real one lacks, and can choose the wrong order."], "values": {"mean_charges_e": {"La": 0.32, "Sc": 0.96, "Ag": -1.59}, "charges_of_unlike_sites_e": {"La1": 0.6, "La2": 0.04}, "mean_basin_volumes_Å3": {"La": 33.0, "Sc": 18.0, "Ag": 31.4}}, "structure": {"cell": {"a": 3.623, "c": 8.787}, "sites": [["La", "1a", 0, 0, 0], ["La", "1b", 0.5, 0.5, 0.3145], ["Sc", "1a", 0, 0, 0.5895], ["Ag", "1b", 0.5, 0.5, 0.751]], "relaxed_in": "r²SCAN", "starting_structure": "a calculated one from the Alexandria database"}, "ground_state": {"method": "r²SCAN", "program": "our DFT code", "energy_above_hull_meV_per_atom": 38, "magnetic_order": "antiferromagnetic"}, "run_times": {"this_property": ["Our DFT code, r²SCAN single point with Bader charges, 2 runs (8 atoms, 972 k-points, spin-polarised): 2.4 to 3.8 min each on 16 vCPUs (AMD EPYC)."]}}